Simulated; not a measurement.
{"pair": "B–Ta", "atomic_numbers": [5, 73], "series": ["Short-range repulsion between B and another atom", "Short-range repulsion between Ta and another atom"], "about": "The energy of two neutral atoms as they're pushed together, over that of the separate atoms in the same method. It sets how an ion scatters and slows in plasma etching, sputtering and implantation. Each value is that of the lowest electronic state found with the nuclei at rest. A real collision can be too fast to stay in that state, and can eject electrons, and in a solid the neighbours change the last few eV.", "method": "All-electron calculations in PySCF, spin-unrestricted, with scalar relativity (spin-free X2C), Gaussian nuclei, density fitting and no spin–orbit coupling. The basis is Dyall's uncontracted all-electron triple-zeta one, to which we added even-tempered diffuse functions, and d and f functions in its gaps. It has no counterpoise correction. Of the functionals, r²SCAN is the main one, and only ωB97M-V has a term for dispersion.", "search": "At each distance r²SCAN searched the spins and the numbers of filled σ, π, δ and φ orbitals, in the like double-zeta basis, with real orbitals and the symmetry C2v. It moved one electron at a time, tried the neighbouring distances' configurations and orbitals, and tried opposite spins on the two atoms. The other methods ranked up to twelve of its configurations within 2 eV of its lowest, in that basis. Its own lowest few and each of theirs were then run in the triple-zeta basis, where each method gives its lowest. They all start from r²SCAN's orbitals, so they can miss a state that it puts higher or lacks, as where Hartree–Fock would part the two spins further, or slide into another of the same symmetry. No solution's stability was tested, so one may be a saddle point, and too high. For each free atom, up to eight within 2 eV were run in every method. A d-block atom was also run from every high-spin filling of its s and d orbitals, and of their hybrids. Under about 100 eV, Hartree–Fock then made a like search of its own for the pair, and gives the lower of its two results. MP2 and CCSD(T) weren't run on that search's states.", "correlated_methods": "CCSD(T) is unrestricted MP2 in the triple-zeta basis, plus the difference between CCSD(T) and MP2 in the double-zeta one, without its highest empty orbitals. For the pair it's the lowest over the configurations that are lowest in r²SCAN, ωB97M-V or MP2. A run with an amplitude over 0.6 has broken down, and isn't counted, for the pair or for an atom. CCSD(T) also needs the same Hartree–Fock determinant in both bases. So under 100 eV it isn't given where a jump in the difference between their MP2 correlation energies suggests otherwise, as at about 0.2% of points. MP2 and CCSD(T) correlate the outer 30 of the 78 electrons, and are given only at distances where a gap still lies between those and the rest. In MP2 tests of four heavy pairs that freeze shallow shells, that raised the repulsion by up to 4% at 20 to 110 eV, and by up to 16% at a few eV.", "formulas": "ZBL, Kr–C and Molière aren't calculations of this pair. They're the general screened Coulomb formulas that simulators of sputtering and implantation use, with the last two on Firsov's screening length, as in SDTrimSP's manual (Mutzke et al., report IPP 2019-02).", "numerical_checks": "A sample of 89 pairs was searched again, about twice as widely. Atoms with open d shells are the hardest to search, and there is one such atom in 39 of those pairs, and two in 14. Of the sample's 1845 distances, the second search was over 0.05 eV lower at 5 (at worst by 0.08 eV, for Mg–La at 2.2 Å, or 4% of its energy of 2.11 eV), and the first at 4 (at worst by 0.12 eV, for Br–Zr at 2 Å, or 7.1% of its energy of -1.67 eV). At 24 test geometries of 12 pairs, a much finer grid, exact integrals on the same density, and dropping fewer nearly dependent functions each moved r²SCAN's repulsion by at most 0.004 eV, and at most 0.7%.", "lab_check": "This sort of pair hasn't been checked against measurements, which we have only for pairs of noble gases. Pairs of noble gases missed our check against 26 curves of 14 pairs, which were fitted to the scattering of fast beams between 1954 and 1974, and mostly come from one review (Leonas, Sov. Phys. Usp. 15, 266 (1973)). At the middles of those curves, from 0.4 to 78 eV, r²SCAN's closest approach is off by a mean 5.4% (the mark was 5%, the signed mean is +3.7% and the worst 13%), CCSD(T)'s by 5.4% and the ZBL formula's by 9.7%. In its changes between pairs, of a mean 0.61 Å, r²SCAN is off by 21% (the mark was a third), with the right sign in 219 of the 222 over 0.1 Å.", "doubts": ["All the methods lack spin–orbit coupling, which is strong in Ta. In rough tests of six pairs with W, Pt, Pb or Bi (smeared r²SCAN without spin, in the double-zeta basis), it raised the repulsion by 8 to 48% at 2 to 5 eV, and moved it by up to 5% near 35 eV, and by at most 0.6% over 200 eV. So the last few eV are probably too low, and the free atom's spin needn't be the real one's.", "Some of these results are doubtful; see the notes after them."], "free_atoms_in_r²SCAN": {"B": {"spin": 1, "highest_filled_level_eV": -4.58}, "Ta": {"spin": 3, "highest_filled_level_eV": -4.72}}, "energies_eV": [{"distance_Å": 0.15, "r²SCAN": 10709.2, "LDA": 10703.5, "PBE0": 10707.3, "ωB97M-V": 10708.9, "Hartree–Fock": 10706.7, "MP2": 10708.4, "CCSD(T)": 10708.5, "ZBL": 11749.5, "Kr–C": 11059.1, "Molière": 10630.7}, {"distance_Å": 0.2, "r²SCAN": 5894.2, "LDA": 5890.4, "PBE0": 5893.2, "ωB97M-V": 5894.4, "Hartree–Fock": 5891.1, "MP2": 5892.1, "CCSD(T)": 5892.2, "ZBL": 6698.2, "Kr–C": 6278.7, "Molière": 6110.0}, {"distance_Å": 0.25, "r²SCAN": 3575.9, "LDA": 3572.1, "PBE0": 3575.3, "ωB97M-V": 3576.6, "Hartree–Fock": 3574.1, "MP2": 3574.6, "CCSD(T)": 3574.8, "ZBL": 4150.2, "Kr–C": 3891.6, "Molière": 3877.1}, {"distance_Å": 0.3, "r²SCAN": 2328.6, "LDA": 2324.5, "PBE0": 2328.5, "ωB97M-V": 2330.0, "Hartree–Fock": 2329.3, "ZBL": 2720.3, "Kr–C": 2552.9, "Molière": 2628.1}, {"distance_Å": 0.35, "r²SCAN": 1579.3, "LDA": 1575.2, "PBE0": 1579.6, "ωB97M-V": 1581.0, "Hartree–Fock": 1582.1, "MP2": 1579.5, "CCSD(T)": 1580.6, "ZBL": 1859.0, "Kr–C": 1743.6, "Molière": 1864.6}, {"distance_Å": 0.4, "r²SCAN": 1097.7, "LDA": 1093.8, "PBE0": 1098.1, "ωB97M-V": 1099.3, "Hartree–Fock": 1101.3, "MP2": 1097.3, "CCSD(T)": 1098.8, "ZBL": 1312.5, "Kr–C": 1227.9, "Molière": 1366.4}, {"distance_Å": 0.45, "r²SCAN": 780.4, "LDA": 776.8, "PBE0": 780.9, "ωB97M-V": 781.8, "Hartree–Fock": 784.3, "MP2": 779.6, "CCSD(T)": 781.4, "ZBL": 951.3, "Kr–C": 886.2, "Molière": 1025.0}, {"distance_Å": 0.5, "r²SCAN": 567.7, "LDA": 564.3, "PBE0": 568.3, "ωB97M-V": 569.1, "Hartree–Fock": 571.8, "MP2": 566.8, "CCSD(T)": 568.7, "ZBL": 704.6, "Kr–C": 652.7, "Molière": 782.4}, {"distance_Å": 0.6, "r²SCAN": 318.1, "LDA": 314.9, "PBE0": 318.6, "ωB97M-V": 319.3, "Hartree–Fock": 322.4, "MP2": 317.5, "CCSD(T)": 319.3, "ZBL": 406.8, "Kr–C": 372.0, "Molière": 472.9}, {"distance_Å": 0.7, "r²SCAN": 185.5, "LDA": 182.5, "PBE0": 185.8, "ωB97M-V": 186.5, "Hartree–Fock": 189.7, "MP2": 185.2, "CCSD(T)": 186.8, "ZBL": 247.4, "Kr–C": 223.1, "Molière": 295.5}, {"distance_Å": 0.8, "r²SCAN": 109.2, "LDA": 106.5, "PBE0": 109.4, "ωB97M-V": 110.0, "Hartree–Fock": 112.8, "MP2": 109.0, "CCSD(T)": 110.4, "ZBL": 156.4, "Kr–C": 139.2, "Molière": 188.9}, {"distance_Å": 0.9, "r²SCAN": 64.62, "LDA": 62.16, "PBE0": 64.71, "ωB97M-V": 65.21, "Hartree–Fock": 67.64, "MP2": 64.43, "CCSD(T)": 65.71, "ZBL": 101.8, "Kr–C": 89.4, "Molière": 122.8}, {"distance_Å": 1.0, "r²SCAN": 38.49, "LDA": 36.53, "PBE0": 38.66, "ωB97M-V": 39.0, "Hartree–Fock": 41.3, "MP2": 38.59, "CCSD(T)": 39.51, "ZBL": 67.9, "Kr–C": 58.75, "Molière": 80.85}, {"distance_Å": 1.1, "r²SCAN": 22.68, "LDA": 21.09, "PBE0": 22.93, "ωB97M-V": 23.32, "Hartree–Fock": 25.83, "MP2": 22.92, "CCSD(T)": 23.88, "ZBL": 46.21, "Kr–C": 39.29, "Molière": 53.77}, {"distance_Å": 1.2, "r²SCAN": 12.94, "LDA": 11.58, "PBE0": 13.21, "ωB97M-V": 13.63, "Hartree–Fock": 16.04, "MP2": 13.07, "CCSD(T)": 14.06, "ZBL": 32.01, "Kr–C": 26.63, "Molière": 36.06}, {"distance_Å": 1.3, "r²SCAN": 6.857, "LDA": 5.159, "PBE0": 6.975, "ωB97M-V": 7.12, "Hartree–Fock": 9.818, "MP2": 6.589, "CCSD(T)": 7.428, "ZBL": 22.52, "Kr–C": 18.25, "Molière": 24.35}, {"distance_Å": 1.4, "r²SCAN": 2.964, "LDA": 1.118, "PBE0": 2.862, "ωB97M-V": 3.031, "Hartree–Fock": 5.802, "MP2": 2.447, "CCSD(T)": 3.251, "ZBL": 16.08, "Kr–C": 12.61, "Molière": 16.54}, {"distance_Å": 1.5, "r²SCAN": 0.295, "LDA": -0.979, "PBE0": 0.385, "ωB97M-V": 0.937, "Hartree–Fock": 3.181, "MP2": 0.179, "CCSD(T)": 0.97, "ZBL": 11.63, "Kr–C": 8.773, "Molière": 11.3}, {"distance_Å": 1.6, "r²SCAN": -1.395, "LDA": -2.627, "PBE0": -1.298, "ωB97M-V": -0.675, "Hartree–Fock": 1.548, "MP2": -1.504, "CCSD(T)": -0.765, "ZBL": 8.518, "Kr–C": 6.14, "Molière": 7.749}, {"distance_Å": 1.8, "r²SCAN": -2.993, "LDA": -3.917, "PBE0": -2.681, "ωB97M-V": -2.078, "Hartree–Fock": -0.768, "MP2": -2.471, "CCSD(T)": -2.226, "ZBL": 4.722, "Kr–C": 3.048, "Molière": 3.687}], "closest_approach": {"about": "The turning point of a head-on collision with that energy in the centre-of-mass frame, by interpolating each method's energies.", "values": [{"energy_eV": 1, "distance_Å": {"r²SCAN": 1.469, "LDA": 1.404, "PBE0": 1.471, "ωB97M-V": 1.497, "Hartree–Fock": 1.636, "MP2": 1.459, "CCSD(T)": 1.498, "ZBL": 2.395, "Kr–C": 2.127, "Molière": 2.159}, "formulas'_errors_in_%_of_r²SCAN's_distance": {"ZBL": 63.0, "Kr–C": 44.8, "Molière": 47.0}, "of_the_methods_but_Hartree–Fock": {"spread_in_%_of_r²SCAN's_distance": 6.4, "against_ZBL": "all stop the atoms closer together"}}, {"energy_eV": 3, "distance_Å": {"r²SCAN": 1.399, "LDA": 1.346, "PBE0": 1.396, "ωB97M-V": 1.401, "Hartree–Fock": 1.509, "MP2": 1.383, "CCSD(T)": 1.409, "ZBL": 1.964, "Kr–C": 1.805, "Molière": 1.856}, "formulas'_errors_in_%_of_r²SCAN's_distance": {"ZBL": 40.4, "Kr–C": 29.0, "Molière": 32.7}, "of_the_methods_but_Hartree–Fock": {"spread_in_%_of_r²SCAN's_distance": 4.5, "against_ZBL": "all stop the atoms closer together"}}, {"energy_eV": 10, "distance_Å": {"r²SCAN": 1.243, "LDA": 1.221, "PBE0": 1.246, "ωB97M-V": 1.25, "Hartree–Fock": 1.296, "MP2": 1.242, "CCSD(T)": 1.256, "ZBL": 1.548, "Kr–C": 1.464, "Molière": 1.532}, "formulas'_errors_in_%_of_r²SCAN's_distance": {"ZBL": 24.6, "Kr–C": 17.8, "Molière": 23.3}, "of_the_methods_but_Hartree–Fock": {"spread_in_%_of_r²SCAN's_distance": 2.8, "against_ZBL": "all stop the atoms closer together"}}, {"energy_eV": 30, "distance_Å": {"r²SCAN": 1.048, "LDA": 1.036, "PBE0": 1.049, "ωB97M-V": 1.051, "Hartree–Fock": 1.068, "MP2": 1.049, "CCSD(T)": 1.055, "ZBL": 1.218, "Kr–C": 1.169, "Molière": 1.247}, "formulas'_errors_in_%_of_r²SCAN's_distance": {"ZBL": 16.3, "Kr–C": 11.6, "Molière": 19.0}, "of_the_methods_but_Hartree–Fock": {"spread_in_%_of_r²SCAN's_distance": 1.8, "against_ZBL": "all stop the atoms closer together"}}, {"energy_eV": 100, "distance_Å": {"r²SCAN": 0.817, "LDA": 0.812, "PBE0": 0.817, "ωB97M-V": 0.818, "Hartree–Fock": 0.823, "MP2": 0.816, "CCSD(T)": 0.819, "ZBL": 0.904, "Kr–C": 0.874, "Molière": 0.949}, "formulas'_errors_in_%_of_r²SCAN's_distance": {"ZBL": 10.7, "Kr–C": 7.0, "Molière": 16.2}, "of_the_methods_but_Hartree–Fock": {"spread_in_%_of_r²SCAN's_distance": 0.9, "against_ZBL": "all stop the atoms closer together"}}, {"energy_eV": 300, "distance_Å": {"r²SCAN": 0.611, "LDA": 0.609, "PBE0": 0.611, "ωB97M-V": 0.611, "Hartree–Fock": 0.613, "MP2": 0.61, "CCSD(T)": 0.611, "ZBL": 0.66, "Kr–C": 0.641, "Molière": 0.697}, "formulas'_errors_in_%_of_r²SCAN's_distance": {"ZBL": 8.1, "Kr–C": 5.0, "Molière": 14.1}, "of_the_methods_but_Hartree–Fock": {"spread_in_%_of_r²SCAN's_distance": 0.4, "against_ZBL": "all stop the atoms closer together"}}, {"energy_eV": 1000, "distance_Å": {"r²SCAN": 0.4134, "LDA": 0.4128, "PBE0": 0.4134, "ωB97M-V": 0.4136, "Hartree–Fock": 0.4139, "MP2": 0.4133, "CCSD(T)": 0.4135, "ZBL": 0.442, "Kr–C": 0.4311, "Molière": 0.4545}, "formulas'_errors_in_%_of_r²SCAN's_distance": {"ZBL": 6.9, "Kr–C": 4.3, "Molière": 9.9}, "of_the_methods_but_Hartree–Fock": {"spread_in_%_of_r²SCAN's_distance": 0.2, "against_ZBL": "all stop the atoms closer together"}}, {"energy_eV": 3000, "distance_Å": {"r²SCAN": 0.2697, "LDA": 0.2696, "PBE0": 0.2697, "ωB97M-V": 0.2698, "Hartree–Fock": 0.2697, "MP2": 0.2695, "CCSD(T)": 0.2695, "ZBL": 0.2879, "Kr–C": 0.2802, "Molière": 0.2822}, "formulas'_errors_in_%_of_r²SCAN's_distance": {"ZBL": 6.7, "Kr–C": 3.9, "Molière": 4.6}, "of_the_methods_but_Hartree–Fock": {"spread_in_%_of_r²SCAN's_distance": 0.1, "against_ZBL": "all stop the atoms closer together"}}]}, "momentum_transfer_cross_section": {"about": "The classical scattering integral of 1 − cos θ over the impact area, at that energy in the centre-of-mass frame, by our own quadrature. A calculated curve counts only where it's positive, so the pair's attraction is left out. The nuclear stopping is the energy that the moving atom loses to one at rest, integrated over the impact area, and so is that area times half its loss in a head-on collision. It's for the elements' mean masses, and leaves out electronic stopping.", "values": [{"energy_eV": 100, "area_Å²": {"r²SCAN": 2.48, "LDA": 2.45, "PBE0": 2.49, "ωB97M-V": 2.49, "Hartree–Fock": 2.52, "MP2": 2.48, "CCSD(T)": 2.5, "ZBL": 3.1, "Kr–C": 2.89, "Molière": 3.37}, "formulas'_errors_in_%_of_r²SCAN's_area": {"ZBL": 24.9, "Kr–C": 16.5, "Molière": 35.8}, "nuclear_stopping": {"B on Ta": {"energy_in_the_laboratory_eV": 106, "eV_Å²": {"r²SCAN": 28.0, "ZBL": 35.0}}, "Ta on B": {"energy_in_the_laboratory_eV": 1774, "eV_Å²": {"r²SCAN": 469.0, "ZBL": 585.0}}}}, {"energy_eV": 300, "area_Å²": {"r²SCAN": 1.46, "LDA": 1.45, "PBE0": 1.46, "ωB97M-V": 1.46, "Hartree–Fock": 1.47, "MP2": 1.46, "CCSD(T)": 1.46, "ZBL": 1.72, "Kr–C": 1.61, "Molière": 1.92}, "formulas'_errors_in_%_of_r²SCAN's_area": {"ZBL": 17.7, "Kr–C": 10.7, "Molière": 31.4}, "nuclear_stopping": {"B on Ta": {"energy_in_the_laboratory_eV": 318, "eV_Å²": {"r²SCAN": 49.3, "ZBL": 58.0}}, "Ta on B": {"energy_in_the_laboratory_eV": 5322, "eV_Å²": {"r²SCAN": 825.0, "ZBL": 971.0}}}}, {"energy_eV": 1000, "area_Å²": {"r²SCAN": 0.703, "LDA": 0.701, "PBE0": 0.704, "ωB97M-V": 0.704, "Hartree–Fock": 0.706, "MP2": 0.703, "CCSD(T)": 0.704, "ZBL": 0.808, "Kr–C": 0.767, "Molière": 0.883}, "formulas'_errors_in_%_of_r²SCAN's_area": {"ZBL": 14.9, "Kr–C": 9.0, "Molière": 25.5}, "nuclear_stopping": {"B on Ta": {"energy_in_the_laboratory_eV": 1060, "eV_Å²": {"r²SCAN": 79.3, "ZBL": 91.1}}, "Ta on B": {"energy_in_the_laboratory_eV": 17739, "eV_Å²": {"r²SCAN": 1330.0, "ZBL": 1530.0}}}}, {"energy_eV": 3000, "area_Å²": {"r²SCAN": 0.321, "LDA": 0.32, "PBE0": 0.321, "ωB97M-V": 0.321, "Hartree–Fock": 0.321, "MP2": 0.321, "CCSD(T)": 0.321, "ZBL": 0.364, "Kr–C": 0.346, "Molière": 0.369}, "formulas'_errors_in_%_of_r²SCAN's_area": {"ZBL": 13.5, "Kr–C": 7.9, "Molière": 14.9}, "nuclear_stopping": {"B on Ta": {"energy_in_the_laboratory_eV": 3179, "eV_Å²": {"r²SCAN": 109.0, "ZBL": 123.0}}, "Ta on B": {"energy_in_the_laboratory_eV": 53217, "eV_Å²": {"r²SCAN": 1820.0, "ZBL": 2060.0}}}}]}, "electronic_states": {"about": "In r²SCAN. The screening is the energy as a share of the bare nuclei's repulsion. The spin is the excess of electrons with one spin over those with the other, or 2S. Where S² is well over S(S + 1), the determinant mixes several spin states, and its spin needn't be the true ground state's. Other methods' spins are given where their lowest configuration's differs. A dipole is positive if the second atom's end is. The next configuration's energy is over the lowest's, and is given only where one that was run lies within 1 eV. It has to differ in its numbers of σ, π, δ or φ electrons, or of doubly filled orbitals.", "values": [{"distance_Å": 0.15, "screening": 0.306, "electrons": "27 σ, 32 π, 15 δ, 4 φ", "spin": 2, "S²": 2.0, "highest_filled_level_eV": -5.04, "dipole_D": 0.18, "next_configuration_eV": 0.77, "starts_tried": 16}, {"distance_Å": 0.2, "screening": 0.224, "electrons": "27 σ, 32 π, 15 δ, 4 φ", "spin": 2, "S²": 2.0, "highest_filled_level_eV": -4.57, "dipole_D": 0.23, "next_configuration_eV": 0.23, "starts_tried": 19}, {"distance_Å": 0.25, "screening": 0.17, "electrons": "28 σ, 32 π, 14 δ, 4 φ", "spin": 0, "S²": 1.0, "highest_filled_level_eV": -5.81, "dipole_D": 0.76, "spin_in_other_methods": {"LDA": 2, "PBE0": 2, "ωB97M-V": 2, "Hartree–Fock": 2, "MP2": 2, "CCSD(T)": 2}, "next_configuration_eV": 0.33, "starts_tried": 14}, {"distance_Å": 0.3, "screening": 0.133, "electrons": "28 σ, 32 π, 14 δ, 4 φ", "spin": 0, "S²": 1.0, "highest_filled_level_eV": -6.04, "dipole_D": 0.95, "spin_in_other_methods": {"LDA": 2, "PBE0": 2, "ωB97M-V": 2, "Hartree–Fock": 2}, "next_configuration_eV": 0.97, "starts_tried": 12}, {"distance_Å": 0.35, "screening": 0.105, "electrons": "28 σ, 32 π, 14 δ, 4 φ", "spin": 0, "S²": 1.0, "highest_filled_level_eV": -5.93, "dipole_D": 1.05, "spin_in_other_methods": {"LDA": 2, "PBE0": 2, "ωB97M-V": 2, "Hartree–Fock": 2, "MP2": 2, "CCSD(T)": 2}, "next_configuration_eV": 0.92, "starts_tried": 12}, {"distance_Å": 0.4, "screening": 0.0835, "electrons": "28 σ, 32 π, 14 δ, 4 φ", "spin": 2, "S²": 2.01, "highest_filled_level_eV": -5.01, "dipole_D": 1.08, "next_configuration_eV": 0.83, "starts_tried": 13}, {"distance_Å": 0.45, "screening": 0.0668, "electrons": "28 σ, 32 π, 14 δ, 4 φ", "spin": 2, "S²": 2.01, "highest_filled_level_eV": -4.29, "dipole_D": 1.1, "next_configuration_eV": 0.78, "starts_tried": 15}, {"distance_Å": 0.5, "screening": 0.054, "electrons": "28 σ, 32 π, 14 δ, 4 φ", "spin": 2, "S²": 2.01, "highest_filled_level_eV": -3.75, "dipole_D": 1.24, "next_configuration_eV": 0.74, "starts_tried": 17}, {"distance_Å": 0.6, "screening": 0.0363, "electrons": "28 σ, 32 π, 14 δ, 4 φ", "spin": 2, "S²": 2.01, "highest_filled_level_eV": -3.09, "dipole_D": 1.8, "next_configuration_eV": 0.68, "starts_tried": 17}, {"distance_Å": 0.7, "screening": 0.0247, "electrons": "28 σ, 32 π, 14 δ, 4 φ", "spin": 0, "S²": 1.0, "highest_filled_level_eV": -2.88, "dipole_D": 2.41, "spin_in_other_methods": {"LDA": 2, "PBE0": 2, "ωB97M-V": 2, "Hartree–Fock": 2, "MP2": 2, "CCSD(T)": 2}, "next_configuration_eV": 0.69, "starts_tried": 16}, {"distance_Å": 0.8, "screening": 0.0166, "electrons": "28 σ, 32 π, 14 δ, 4 φ", "spin": 0, "S²": 1.0, "highest_filled_level_eV": -2.79, "dipole_D": 2.98, "spin_in_other_methods": {"LDA": 2, "PBE0": 2, "ωB97M-V": 2, "Hartree–Fock": 2, "MP2": 2, "CCSD(T)": 2}, "next_configuration_eV": 0.34, "starts_tried": 16}, {"distance_Å": 0.9, "screening": 0.0111, "electrons": "29 σ, 32 π, 13 δ, 4 φ", "spin": 2, "S²": 2.01, "highest_filled_level_eV": -3.75, "dipole_D": 0.02, "next_configuration_eV": 0.0, "starts_tried": 18}, {"distance_Å": 1.0, "screening": 0.00732, "electrons": "29 σ, 32 π, 13 δ, 4 φ", "spin": 2, "S²": 2.02, "highest_filled_level_eV": -3.89, "dipole_D": -0.21, "next_configuration_eV": 0.25, "starts_tried": 16}, {"distance_Å": 1.1, "screening": 0.00475, "electrons": "29 σ, 32 π, 13 δ, 4 φ", "spin": 2, "S²": 2.05, "highest_filled_level_eV": -3.92, "dipole_D": 1.91, "next_configuration_eV": 0.88, "starts_tried": 16}, {"distance_Å": 1.2, "screening": 0.00295, "electrons": "29 σ, 32 π, 13 δ, 4 φ", "spin": 2, "S²": 2.06, "highest_filled_level_eV": -3.71, "dipole_D": 3.31, "next_configuration_eV": 0.59, "starts_tried": 18}, {"distance_Å": 1.3, "screening": 0.0017, "electrons": "29 σ, 32 π, 13 δ, 4 φ", "spin": 2, "S²": 2.06, "highest_filled_level_eV": -3.62, "dipole_D": 3.85, "spin_in_other_methods": {"LDA": 0, "PBE0": 0, "ωB97M-V": 0, "MP2": 0, "CCSD(T)": 0}, "next_configuration_eV": 0.25, "starts_tried": 20}, {"distance_Å": 1.4, "screening": 0.00079, "electrons": "29 σ, 32 π, 13 δ, 4 φ", "spin": 2, "S²": 2.05, "highest_filled_level_eV": -3.58, "dipole_D": 4.03, "spin_in_other_methods": {"LDA": 0, "PBE0": 0, "ωB97M-V": 0, "MP2": 0, "CCSD(T)": 0}, "next_configuration_eV": 0.03, "starts_tried": 20}, {"distance_Å": 1.5, "screening": 8.41e-05, "electrons": "30 σ, 32 π, 12 δ, 4 φ", "spin": 2, "S²": 2.02, "highest_filled_level_eV": -4.59, "dipole_D": 2.66, "next_configuration_eV": 0.19, "starts_tried": 22}, {"distance_Å": 1.6, "screening": -0.000425, "electrons": "30 σ, 32 π, 12 δ, 4 φ", "spin": 2, "S²": 2.02, "highest_filled_level_eV": -4.76, "dipole_D": 3.02, "next_configuration_eV": 0.36, "starts_tried": 21}, {"distance_Å": 1.8, "screening": -0.00103, "electrons": "30 σ, 31 π, 13 δ, 4 φ", "spin": 4, "S²": 6.02, "highest_filled_level_eV": -4.56, "dipole_D": 3.24, "spin_in_other_methods": {"LDA": 2, "ωB97M-V": 2, "Hartree–Fock": 6, "MP2": 2, "CCSD(T)": 2}, "next_configuration_eV": 0.15, "starts_tried": 19}]}, "convergence_with_the_basis": [{"distance_Å": 0.25, "r²SCAN_eV": {"double_zeta": 3590.3, "triple_zeta": 3575.9, "quadruple_zeta": 3572.3}, "triple_over_quadruple_in_%": 0.1}, {"distance_Å": 0.6, "r²SCAN_eV": {"double_zeta": 322.3, "triple_zeta": 318.1, "quadruple_zeta": 317.6}, "triple_over_quadruple_in_%": 0.2}, {"distance_Å": 1.1, "r²SCAN_eV": {"double_zeta": 23.31, "triple_zeta": 22.68, "quadruple_zeta": 22.52}, "triple_over_quadruple_in_%": 0.7}, {"distance_Å": 1.4, "r²SCAN_eV": {"double_zeta": 3.175, "triple_zeta": 2.964, "quadruple_zeta": 2.909}, "triple_over_quadruple_in_%": 1.9}], "against_VASP": {"about": "How close VASP's PAW files can come. These are other runs than those above: r²SCAN without spin and with Fermi smearing of 0.3 eV, for the pair and its atoms, so that both codes treat spin and occupations alike. The values are free energies. VASP had its PBE-made files, a cubic box of 11 Å and the stated cutoff. Its error is against PySCF with all electrons, and includes those of its frozen cores, its overlapping spheres, its cutoff and its box, and that of PySCF's basis. The box's reached 3.5% in tests with Cs, at 3 eV. VASP's error is given as a percentage only where the all-electron repulsion is over 3 eV. A null is a run that didn't converge or finish, as VASP's may not where its spheres overlap far.", "values": [{"distance_Å": 0.7, "all_electrons_eV": 184.8, "VASP_eV": {"B and Ta at 400 eV": 81.46, "B and Ta_pv at 400 eV": 152.2, "B_h_GW and Ta_sv_GW at 900 eV": 162.6}, "error_in_%": {"B and Ta at 400 eV": -55.9, "B and Ta_pv at 400 eV": -17.6, "B_h_GW and Ta_sv_GW at 900 eV": -12.0}}, {"distance_Å": 0.8, "all_electrons_eV": 108.4, "VASP_eV": {"B and Ta at 400 eV": 55.56, "B and Ta_pv at 400 eV": 98.02, "B_h_GW and Ta_sv_GW at 900 eV": 99.96}, "error_in_%": {"B and Ta at 400 eV": -48.7, "B and Ta_pv at 400 eV": -9.5, "B_h_GW and Ta_sv_GW at 900 eV": -7.8}}, {"distance_Å": 0.9, "all_electrons_eV": 63.63, "VASP_eV": {"B and Ta at 400 eV": 38.04, "B and Ta_pv at 400 eV": 62.1, "B_h_GW and Ta_sv_GW at 900 eV": 60.77}, "error_in_%": {"B and Ta at 400 eV": -40.2, "B and Ta_pv at 400 eV": -2.4, "B_h_GW and Ta_sv_GW at 900 eV": -4.5}}, {"distance_Å": 1.0, "all_electrons_eV": 37.61, "VASP_eV": {"B and Ta at 400 eV": 25.53, "B and Ta_pv at 400 eV": 38.48, "B_h_GW and Ta_sv_GW at 900 eV": 36.72}, "error_in_%": {"B and Ta at 400 eV": -32.1, "B and Ta_pv at 400 eV": 2.3, "B_h_GW and Ta_sv_GW at 900 eV": -2.4}}, {"distance_Å": 1.1, "all_electrons_eV": 22.15, "VASP_eV": {"B and Ta at 400 eV": 16.4, "B and Ta_pv at 400 eV": 22.99, "B_h_GW and Ta_sv_GW at 900 eV": 21.82}, "error_in_%": {"B and Ta at 400 eV": -25.9, "B and Ta_pv at 400 eV": 3.8, "B_h_GW and Ta_sv_GW at 900 eV": -1.5}}, {"distance_Å": 1.2, "all_electrons_eV": 12.3, "VASP_eV": {"B and Ta at 400 eV": 9.74, "B and Ta_pv at 400 eV": 12.89, "B_h_GW and Ta_sv_GW at 900 eV": 12.22}, "error_in_%": {"B and Ta at 400 eV": -20.8, "B and Ta_pv at 400 eV": 4.8, "B_h_GW and Ta_sv_GW at 900 eV": -0.6}}, {"distance_Å": 1.3, "all_electrons_eV": 5.93, "VASP_eV": {"B and Ta at 400 eV": 4.944, "B and Ta_pv at 400 eV": 6.346, "B_h_GW and Ta_sv_GW at 900 eV": 5.939}, "error_in_%": {"B and Ta at 400 eV": -16.6, "B and Ta_pv at 400 eV": 7.0, "B_h_GW and Ta_sv_GW at 900 eV": 0.1}}, {"distance_Å": 1.4, "all_electrons_eV": 1.847, "VASP_eV": {"B and Ta at 400 eV": 1.546, "B and Ta_pv at 400 eV": 2.124, "B_h_GW and Ta_sv_GW at 900 eV": 1.875}}, {"distance_Å": 1.5, "all_electrons_eV": -0.723, "VASP_eV": {"B and Ta at 400 eV": -0.776, "B and Ta_pv at 400 eV": -0.547, "B_h_GW and Ta_sv_GW at 900 eV": -0.692}}, {"distance_Å": 1.6, "all_electrons_eV": -2.291, "VASP_eV": {"B and Ta at 400 eV": -2.27, "B and Ta_pv at 400 eV": -2.177, "B_h_GW and Ta_sv_GW at 900 eV": -2.258}}, {"distance_Å": 1.8, "all_electrons_eV": -3.656, "VASP_eV": {"B and Ta at 400 eV": -3.605, "B and Ta_pv at 400 eV": -3.592, "B_h_GW and Ta_sv_GW at 900 eV": -3.624}}, {"distance_Å": 2.0, "all_electrons_eV": -3.821, "VASP_eV": {"B and Ta at 400 eV": -3.766, "B and Ta_pv at 400 eV": -3.776, "B_h_GW and Ta_sv_GW at 900 eV": -3.794}}]}, "notes_on_the_results": {"doubts": ["At 1.3, 1.4 Å a coupled-cluster amplitude is over 0.25, so one determinant describes the pair poorly, and MP2 and CCSD(T) are less sure there."]}, "run_times": ["a free atom's levels in PySCF, in r²SCAN and then Hartree–Fock, to choose its frozen core, 2 runs (1 atoms): 2 to 37 s each on 16 vCPUs (AMD EPYC).", "all-electron runs of a free atom in PySCF: a search of its configurations in r²SCAN, and then LDA, PBE0, ωB97M-V, Hartree–Fock, MP2 and CCSD(T), 2 runs (1 atoms): 5 to 904 s each on 16 vCPUs (AMD EPYC).", "all-electron runs of the pair at each distance in PySCF: a search of its configurations in r²SCAN, and then LDA, PBE0, ωB97M-V, Hartree–Fock, MP2 and CCSD(T) (2 atoms): 3,404 s on 32 vCPUs (AMD EPYC).", "a search of the pair's configurations, in all-electron Hartree–Fock in PySCF (2 atoms): 3,912 s on 16 vCPUs (AMD EPYC).", "all-electron runs of a free atom in PySCF, from each high-spin filling of its s and d orbitals: r²SCAN, LDA, PBE0, ωB97M-V, Hartree–Fock, MP2 and CCSD(T) (1 atoms): 294 s on 16 vCPUs (AMD EPYC).", "all-electron r²SCAN single points without spin in PySCF, of the pair and its atoms (2 atoms): 133 s on 16 vCPUs (AMD EPYC)."]}